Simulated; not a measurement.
{"material": "amorphous Ti₀.₆Er₀.₄O₁.₈ on GaN", "family": "amorphous insulators on GaN and silicon carbide", "design": {"channel": "GaN", "host": "Ti", "guest": "Er", "share": 0.4, "nitrogen": 0}, "what": "one cell of amorphous Ti₀.₆Er₀.₄O₁.₈", "formula": "Er14Ti21O63", "method": "Quenched from the melt with the learned potential PET-MAD, which also gave the vibrations, and relaxed with its cell in r²SCAN (our DFT code). The gap with vibrations is from one snapshot, so its difference from the gap at rest is noisy. A gap is at Γ. It passes over one filled level for every 20 anions, and up to as many empty ones that are spread over fewer than ten atoms. The optical permittivity is from r²SCAN in VASP.", "check_against_measurements": {"summary": "Barriers for holes were compared with 18 photoemission values from three groups, mostly of simple oxides on GaN. A change of insulator within one group's values was 0.63 eV off, against 1.03 eV for predicting no change, but among the metal oxides alone it was hardly better than predicting no change. Barriers for electrons failed the same check (1.6 eV off, no better than no change), and oxynitrides, the interface's own dipole and the other properties are unchecked.", "properties": {"barrier for holes": {"bar": "missed, with an error in a change of 0.63 eV, where 0.5 was allowed and predicting no change gives 1.03", "least_change_taken_as_resolved": "0.65 eV"}}, "failed": {"barrier for electrons": "an error in a change of 1.63 eV, against a bar of 0.50 and 1.60 for predicting no change"}}, "caveats": ["The learned potential treated Er as Y. DFT has Er with its 4f shell in the core, so the edges leave out any 4f levels.", "The hybrid's gaps of these glasses can miss those of real films by about 2 eV either way. Silica's is 9.9 eV against a measured 8.9 (Afanas'ev and Stesmans, 2000), and MgO's barriers on GaN are 2.3 eV for holes and 0.1 for electrons, against a measured 1.2 and 2.8 (Supardan and colleagues, 2019)."], "caution": "Some of these results are doubtful; see the notes after them.", "quench_ps": 14.4, "partly_crystallised": false, "density_g_cm3": 5.678, "optical_permittivity_zz": 4.317, "gap_ev": {"r2scan": 3.702, "hse06": 4.928, "dielectric_dependent_pbe0": 5.518, "dielectric_dependent_pbe0_with_vibrations": 5.236}, "cations": {"Er": {"anions_around": 7.429, "median_bond_angstrom": 2.295}, "Ti": {"anions_around": 5.286, "median_bond_angstrom": 1.916}}, "largest_force_left_ev_angstrom": 0.051, "structure_from_learned_potential": {"lattice_angstrom": [[10.93, 0.0, 0.0], [0.0, 10.93, 0.0], [0.0, 0.0, 10.93]], "sites_fractional": [["Er", 0.5253, 0.5299, 0.5583], ["Er", 0.9938, 0.7955, 0.4483], ["Er", 0.9986, 0.1726, 0.5418], ["Ti", 0.4968, 0.7416, 0.8039], ["Ti", 0.1659, 0.5101, 0.0163], ["O", 0.1729, 0.1035, 0.6303], ["O", 0.9806, 0.2824, 0.9037], ["Er", 0.8155, 0.9196, 0.7928], ["O", 0.788, 0.2543, 0.1187], ["O", 0.4545, 0.1269, 0.6332], ["O", 0.049, 0.6191, 0.5557], ["O", 0.7883, 0.8426, 0.3702], ["O", 0.4426, 0.5936, 0.7505], ["Er", 0.185, 0.2864, 0.2795], ["O", 0.1929, 0.8251, 0.4076], ["O", 0.3634, 0.6665, 0.5082], ["O", 0.7295, 0.5123, 0.6298], ["O", 0.5307, 0.2806, 0.005], ["Ti", 0.7519, 0.6773, 0.6628], ["O", 0.1412, 0.0812, 0.8877], ["Ti", 0.8669, 0.1843, 0.9863], ["O", 0.6292, 0.9801, 0.4825], ["Er", 0.3034, 0.9731, 0.2927], ["O", 0.8593, 0.79, 0.0137], ["Ti", 0.4608, 0.3122, 0.3492], ["O", 0.8698, 0.7885, 0.6271], ["Ti", 0.8567, 0.628, 0.9719], ["Ti", 0.763, 0.3536, 0.5361], ["O", 0.4459, 0.0193, 0.1651], ["O", 0.6252, 0.3634, 0.4393], ["O", 0.3897, 0.4125, 0.4746], ["O", 0.2619, 0.188, 0.0925], ["O", 0.7049, 0.2899, 0.6743], ["O", 0.7294, 0.4224, 0.2293], ["O", 0.951, 0.0424, 0.6962], ["Ti", 0.4281, 0.1417, 0.059], ["Ti", 0.3364, 0.7613, 0.0919], ["O", 0.6246, 0.715, 0.5613], ["O", 0.7537, 0.4828, 0.9523], ["O", 0.1021, 0.3789, 0.1116], ["Ti", 0.0427, 0.4597, 0.5006], ["O", 0.261, 0.6058, 0.1198], ["O", 0.9515, 0.9154, 0.2006], ["O", 0.7365, 0.2556, 0.9017], ["Ti", 0.9789, 0.0875, 0.2564], ["Er", 0.0743, 0.6842, 0.7454], ["Ti", 0.779, 0.0092, 0.4126], ["Ti", 0.3079, 0.4667, 0.7853], ["O", 0.2109, 0.598, 0.8715], ["O", 0.0259, 0.8581, 0.8368], ["Er", 0.9447, 0.4823, 0.23], ["O", 0.5596, 0.5101, 0.0892], ["O", 0.5793, 0.2254, 0.2514], ["O", 0.4294, 0.8509, 0.694], ["O", 0.8531, 0.0269, 0.951], ["O", 0.229, 0.3706, 0.9171], ["Ti", 0.1394, 0.2277, 0.9813], ["Ti", 0.297, 0.8139, 0.5391], ["O", 0.9514, 0.6864, 0.2879], ["O", 0.0175, 0.1324, 0.088], ["O", 0.1249, 0.4904, 0.345], ["O", 0.2052, 0.4475, 0.6665], ["O", 0.0103, 0.5781, 0.0199], ["O", 0.5413, 0.588, 0.3495], ["Er", 0.3187, 0.5747, 0.3272], ["Ti", 0.1048, 0.9965, 0.7391], ["Ti", 0.6403, 0.5757, 0.2095], ["O", 0.4362, 0.0826, 0.913], ["O", 0.22, 0.8739, 0.1001], ["O", 0.3547, 0.1893, 0.3831], ["O", 0.791, 0.196, 0.4601], ["O", 0.9492, 0.0067, 0.435], ["O", 0.1671, 0.8456, 0.6524], ["O", 0.8073, 0.6079, 0.1396], ["O", 0.7808, 0.077, 0.2637], ["O", 0.8912, 0.6062, 0.7999], ["O", 0.1342, 0.3039, 0.4808], ["Ti", 0.7345, 0.252, 0.2911], ["Er", 0.8427, 0.3938, 0.7915], ["Er", 0.303, 0.2587, 0.5865], ["Ti", 0.8374, 0.7785, 0.2037], ["O", 0.4364, 0.7646, 0.9543], ["O", 0.3957, 0.7697, 0.2462], ["O", 0.9402, 0.3532, 0.6183], ["O", 0.6594, 0.7514, 0.2067], ["O", 0.6408, 0.0093, 0.7357], ["O", 0.3648, 0.3916, 0.2422], ["Er", 0.5577, 0.2028, 0.802], ["Er", 0.0373, 0.9308, 0.021], ["O", 0.6743, 0.7452, 0.8022], ["Er", 0.569, 0.7981, 0.3803], ["O", 0.4204, 0.3493, 0.7384], ["Ti", 0.5237, 0.9835, 0.6188], ["Ti", 0.6652, 0.3684, 0.0488], ["O", 0.1369, 0.0842, 0.3024], ["O", 0.4078, 0.9202, 0.4672], ["O", 0.9603, 0.2497, 0.2967], ["O", 0.8907, 0.456, 0.4252]]}, "structure_after_r2scan": {"lattice_angstrom": [[10.616, -0.028, -0.096], [-0.028, 10.769, 0.059], [-0.096, 0.059, 11.141]], "sites_fractional": [["Er", 0.5221, 0.5323, 0.5558], ["Er", 0.9897, 0.793, 0.451], ["Er", 0.9986, 0.1678, 0.5497], ["Ti", 0.4919, 0.7402, 0.8062], ["Ti", 0.1723, 0.5127, 0.015], ["O", 0.1763, 0.108, 0.6381], ["O", 0.9798, 0.2887, 0.9048], ["Er", 0.8179, 0.915, 0.797], ["O", 0.7796, 0.2524, 0.1133], ["O", 0.4537, 0.125, 0.6346], ["O", 0.0515, 0.6204, 0.5545], ["O", 0.7883, 0.8411, 0.3691], ["O", 0.4407, 0.5912, 0.7468], ["Er", 0.185, 0.2881, 0.281], ["O", 0.1872, 0.8304, 0.4074], ["O", 0.3609, 0.6645, 0.5043], ["O", 0.7269, 0.5098, 0.6332], ["O", 0.5248, 0.2791, 0.0036], ["Ti", 0.7511, 0.677, 0.6641], ["O", 0.1415, 0.0815, 0.8923], ["Ti", 0.8632, 0.1878, 0.9829], ["O", 0.6343, 0.9783, 0.4878], ["Er", 0.3035, 0.9744, 0.2967], ["O", 0.8589, 0.7927, 0.0083], ["Ti", 0.4625, 0.3122, 0.3503], ["O", 0.8755, 0.788, 0.6313], ["Ti", 0.857, 0.6277, 0.9707], ["Ti", 0.763, 0.3504, 0.5394], ["O", 0.4498, 0.0059, 0.1689], ["O", 0.6243, 0.3654, 0.4386], ["O", 0.3861, 0.4134, 0.4723], ["O", 0.267, 0.1835, 0.0974], ["O", 0.7013, 0.283, 0.672], ["O", 0.7352, 0.4251, 0.2278], ["O", 0.95, 0.0419, 0.7006], ["Ti", 0.4333, 0.1319, 0.0626], ["Ti", 0.3428, 0.7718, 0.0975], ["O", 0.6253, 0.716, 0.5578], ["O", 0.7479, 0.4849, 0.9467], ["O", 0.1086, 0.3799, 0.1117], ["Ti", 0.045, 0.458, 0.5009], ["O", 0.2677, 0.6123, 0.1173], ["O", 0.948, 0.9195, 0.1939], ["O", 0.7309, 0.2582, 0.8968], ["Ti", 0.976, 0.0904, 0.2489], ["Er", 0.0717, 0.6869, 0.7404], ["Ti", 0.7822, 0.0094, 0.4133], ["Ti", 0.3055, 0.4613, 0.7834], ["O", 0.2053, 0.5944, 0.8652], ["O", 0.0303, 0.8562, 0.8392], ["Er", 0.9493, 0.486, 0.2312], ["O", 0.5549, 0.5127, 0.0917], ["O", 0.5791, 0.2274, 0.2508], ["O", 0.4278, 0.8489, 0.6926], ["O", 0.8535, 0.0286, 0.9455], ["O", 0.2362, 0.3689, 0.9203], ["Ti", 0.1434, 0.2296, 0.9856], ["Ti", 0.2942, 0.8136, 0.537], ["O", 0.952, 0.6873, 0.2892], ["O", 0.0168, 0.1335, 0.0865], ["O", 0.128, 0.4903, 0.3448], ["O", 0.2014, 0.4383, 0.6636], ["O", 0.0132, 0.5801, 0.0262], ["O", 0.5429, 0.5894, 0.3513], ["Er", 0.3192, 0.5772, 0.3246], ["Ti", 0.1088, 0.9968, 0.7448], ["Ti", 0.6396, 0.5765, 0.2114], ["O", 0.4387, 0.0733, 0.9189], ["O", 0.2177, 0.8783, 0.1049], ["O", 0.3545, 0.1861, 0.3837], ["O", 0.7963, 0.1959, 0.4585], ["O", 0.9549, 0.0045, 0.4393], ["O", 0.1656, 0.8475, 0.6504], ["O", 0.8069, 0.6104, 0.1356], ["O", 0.7806, 0.0779, 0.2653], ["O", 0.8934, 0.604, 0.8016], ["O", 0.1309, 0.2977, 0.4757], ["Ti", 0.741, 0.2559, 0.2899], ["Er", 0.8383, 0.3946, 0.789], ["Er", 0.305, 0.2605, 0.5832], ["Ti", 0.8368, 0.7795, 0.2011], ["O", 0.4333, 0.7658, 0.9538], ["O", 0.3934, 0.7717, 0.2549], ["O", 0.9398, 0.3511, 0.6203], ["O", 0.6554, 0.7542, 0.2063], ["O", 0.6433, 0.0084, 0.7394], ["O", 0.3638, 0.3951, 0.2449], ["Er", 0.5535, 0.1961, 0.8034], ["Er", 0.0359, 0.9336, 0.0184], ["O", 0.6725, 0.745, 0.7997], ["Er", 0.5701, 0.7988, 0.3803], ["O", 0.4205, 0.3433, 0.7379], ["Ti", 0.5267, 0.9814, 0.6199], ["Ti", 0.6596, 0.3713, 0.0466], ["O", 0.1364, 0.0873, 0.2993], ["O", 0.4098, 0.9192, 0.4661], ["O", 0.9545, 0.2584, 0.2825], ["O", 0.8917, 0.4551, 0.424]]}, "notes_on_the_results": {"known_limit": "Against 12 measured cases on GaN and SiC, ten of this method's conduction edges were within about 0.8 eV, as often high as low. MgO's was about 3 eV too low, and that of an oxide of Al and Ti 1.5 eV too high. So a change in the barrier for electrons between insulators was no better than predicting none. Where our DFT code holds a lanthanide's 4f shell in the core, it uses pslibrary's PAW files with an added f projector. That projector was set by agreement with VASP, so a repeat in VASP isn't wholly independent. "}, "run_times": ["r²SCAN and HSE06 on the channel's crystal in our DFT code (4 atoms): 11 s on 16 vCPUs (Intel Xeon).", "melt, quench and vibrations of the glass with PET-MAD, 6 runs (98 atoms): 1,805 to 2,262 s each on 4 vCPUs (AMD EPYC).", "r²SCAN relaxation of the glass in our DFT code, 6 runs (98 atoms): 134 to 390 s each on 16 vCPUs (AMD EPYC).", "levels of the glass in our DFT code, once with HSE06 and twice with dielectric-dependent PBE0, 6 runs (98 atoms): 237 to 1,114 s each on 16 vCPUs (AMD EPYC, Intel Xeon).", "melt and quench of the insulator on the channel with PET-MAD, 10 runs (289 atoms): 1,018 to 2,048 s each on 16 vCPUs (AMD EPYC).", "r²SCAN relaxation of the stack in our DFT code, 10 runs (379 atoms): 440 to 1,015 s each on 16 vCPUs (AMD EPYC, Intel Xeon)."]}